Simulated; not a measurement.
{"formula": "MgAl2S4", "space_group": "Pnma", "property": "lattice thermal conductivity", "of": {"temperature_K": 300}, "method": {"name": "the phonons' Boltzmann equation with three-phonon, four-phonon and isotope scattering, and wave-like tunnelling between branches, on forces from r²SCAN", "program": "Our DFT code, phono3py 4.13 and FourPhonon 1.3, with our own scripts for the force constants", "known_error": "In our test of r²SCAN near 300 K on 44 crystals that are bonded in three dimensions, it lay typically 13% above single crystals' measured values and 50% above polycrystals', and one in ten was off by a factor of 2."}, "notes": ["The conductivity is a mean over directions, for the perfect lattice as it is at 0 K, whether or not that survives to this temperature.", "The force constants were fitted to the forces in 50 randomly displaced supercells, with Born charges found by perturbation theory in our DFT code with r²SCAN.", "The strongest bonds set the cubic forces' share, which says little of a loosely held atom.", "The carriers' medians are weighted by the heat that each mode carries, and that of the free path needn't be the product of the other two. These medians follow whichever modes still carry the heat, so more scattering can raise them.", "The carriers' speed along a direction is only its part that way, and the figures that name no direction are of the mean.", "Branches are counted from the lowest at each wavevector.", "The phonons' mesh has 189 wavevectors, and a listed mode's share of the heat is that of all its equivalent wavevectors together. The modes nearest Γ also stand for the longer waves that the mesh misses, so their shares, and those of the lowest frequencies, depend on the mesh.", "Tunnelling between branches is in the conductivity, and is left out of the shares of the heat and of the medians.", "The grains' walls are taken to scatter every phonon. The values by axis within one grain have the bulk crystal's tunnelling.", "An element's sites are numbered in the order in which the structure lists them.", "Wavevectors q are in the reciprocal axes of the conventional cell.", "The remaining notes are on the crystal's structure and ground state.", "The gap in r²SCAN is typically 20 to 30% too narrow, by our tests."], "caution": "The crystal's structure or ground state is in some doubt; see the notes after the results.", "structure": {"cell": {"a": 12.549, "b": 7.234, "c": 5.925}, "sites": [["Mg", "4c", 0.2347, 0.25, 0.4979], ["Al", "4a", 0, 0, 0], ["Al", "4c", 0.4149, 0.25, 0.91], ["S", "4c", 0.0739, 0.25, 0.7711], ["S", "4c", 0.4158, 0.25, 0.2868], ["S", "8d", 0.158, 0.5048, 0.2396]], "relaxed_in": "r²SCAN", "starting_structure": "a measured one from the Crystallography Open Database"}, "values": {"conductivity_W_per_m_K": 5.4, "conductivity_by_axis_W_per_m_K": {"a": 3.5, "b": 5.4, "c": 7.3}, "isotopically_pure_conductivity_W_per_m_K": 5.5, "conductivity_in_100_nm_grains_W_per_m_K": 3.8, "conductivity_by_axis_within_one_100_nm_grain_W_per_m_K": {"a": 2.5, "b": 4.1, "c": 4.9}, "frequency_below_which_heat_is_carried_in_100_nm_grains_cm-1": {"50%": 88, "90%": 233}, "percent_of_heat_by_the_lowest_three_branches_in_100_nm_grains": 49, "lattice_thermal_diffusivity_mm2_per_s": 2.9, "isochoric_heat_capacity_MJ_per_m3_K": 1.85, "heat_carriers": {"median_free_path_nm": 33, "median_speed_km_per_s": 3.6, "median_lifetime_ps": 7.9, "percent_of_heat_capacity_that_carries_half_the_heat": 1.0}, "heat_carriers_along_the_best_direction": {"median_speed_km_per_s": 2.9, "median_lifetime_ps": 8.4, "percent_of_heat_capacity_that_carries_half_the_heat": 0.56}, "heat_carriers_along_the_worst_direction": {"median_speed_km_per_s": 2.6, "median_lifetime_ps": 8.6, "percent_of_heat_capacity_that_carries_half_the_heat": 0.41}, "frequency_below_which_heat_is_carried_cm-1": {"50%": 73, "90%": 197}, "percent_of_heat_by_frequency_cm-1": {"0 to 50": 22, "50 to 75": 29, "75 to 100": 18, "100 to 125": 12, "125 to 150": 4, "150 to 175": 4, "175 to 200": 2, "200 to 225": 2, "225 to 250": 3, "over 250": 5}, "percent_of_heat_by_branch": {"1": 16, "2": 26, "3": 18, "4": 6, "5": 11, "6": 2, "7 to 84": 22}, "modes_that_carry_the_most_heat": [{"branch": 3, "at": "q = (0, 0, 1/9)", "equivalent_wavevectors": 2, "frequency_cm-1": 52, "speed_km_per_s": 8.2, "lifetime_ps": 41, "percent_of_heat": 6.6}, {"branch": 2, "at": "q = (1/3, 0, 1/9)", "equivalent_wavevectors": 4, "frequency_cm-1": 46, "speed_km_per_s": 4.1, "lifetime_ps": 40, "percent_of_heat": 4.0}, {"branch": 2, "at": "q = (0, 1/7, 1/9)", "equivalent_wavevectors": 4, "frequency_cm-1": 41, "speed_km_per_s": 4.4, "lifetime_ps": 37, "percent_of_heat": 3.3}, {"branch": 2, "at": "q = (1/3, 1/7, 1/9)", "equivalent_wavevectors": 8, "frequency_cm-1": 53, "speed_km_per_s": 4.1, "lifetime_ps": 20, "percent_of_heat": 3.2}, {"branch": 3, "at": "q = (0, 1/7, 1/9)", "equivalent_wavevectors": 4, "frequency_cm-1": 64, "speed_km_per_s": 7.0, "lifetime_ps": 10, "percent_of_heat": 2.2}, {"branch": 3, "at": "q = (0, 1/7, 0)", "equivalent_wavevectors": 2, "frequency_cm-1": 45, "speed_km_per_s": 6.7, "lifetime_ps": 18, "percent_of_heat": 2.1}, {"branch": 5, "at": "q = (1/3, 1/7, 1/9)", "equivalent_wavevectors": 8, "frequency_cm-1": 81, "speed_km_per_s": 5.9, "lifetime_ps": 5.8, "percent_of_heat": 1.9}, {"branch": 3, "at": "q = (1/3, 0, 0)", "equivalent_wavevectors": 2, "frequency_cm-1": 57, "speed_km_per_s": 5.6, "lifetime_ps": 14, "percent_of_heat": 1.7}], "heat_capacity_weighted_anharmonic_linewidth_percent_of_frequency": 1.4, "cubic_forces_at_classical_thermal_displacements_percent_of_harmonic": 16, "four_phonon_percent_of_heat_carrying_phonons_scattering": 5, "tunnelling_percent_of_conductivity": 8}, "ground_state": {"method": "r²SCAN", "program": "our DFT code", "energy_above_hull_meV_per_atom": 0, "magnetic_order": "none"}, "notes_on_the_results": {"notes": ["The conductivity would be 5% higher without four-phonon scattering, and unchanged in the relaxation-time approximation.", "Our own correction for the longest sound waves, which phono3py's mesh samples poorly, gives 13% of the conductivity.", "Tunnelling isn't calculated again for the mean values without four-phonon scattering, with one isotope of each element and in grains, but is held at 0.42 W/(m K).", "By the fitted force constants, the lowest optical mode at Γ is 71 cm⁻¹, moving the atoms mostly along b, with 63% of its kinetic energy on S (24% on S3 and 22% on S1) and 36% on Al (20% on Al1 and 16% on Al2); and the lowest mode of the waves that double the cell, at q = (1/2, 0, 0), is 46 cm⁻¹, moving the atoms mostly along c, with 62% of its kinetic energy on S (30% on S3 and 16% on S1), 28% on Al (14% on Al1 and 13% on Al2) and 11% on Mg.", "A separate calculation of its harmonic spectrum, by frozen waves, found no imaginary mode at its own wavevectors.", "The remaining notes are on the crystal's structure and ground state.", "Only estimates put some other structures of this formula higher, so one may still be lower. They rest on stored DFT results in ABINIT's r²SCAN, shifted by a fit to the scale of our DFT code's r²SCAN. Only the shift depends on structures that a learned potential relaxed."]}, "run_times": {"this_property": ["Drawing of randomly displaced supercells: 2 s on 4 vCPUs (Intel Xeon).", "Our DFT code, r²SCAN single point, 37 runs: from 22 s (140 atoms, 2 k-points) to 4.0 min (140 atoms, 3 k-points) on 4 vCPUs, summing to 38 min.", "Our DFT code, r²SCAN single point, 6 runs: from 12 s (84 atoms, 6 k-points) to 41 s (140 atoms, 8 k-points) on 16 vCPUs, summing to 2.4 min.", "Our DFT code, r²SCAN single point, 11 runs: from 3 s (112 atoms, 4 k-points) to 3 s (140 atoms, 6 k-points) on one H100 GPU, summing to 33 s.", "Our DFT code, r²SCAN DFPT permittivity and Born charges with their ground state (28 atoms, 16 k-points, further k-points of its own for the field's response): 2.2 min on 4 vCPUs (Intel Xeon Platinum 8488C).", "phono3py and FourPhonon, phonon Boltzmann transport with three-phonon scattering and randomly sampled four-phonon processes, after a fit of force constants to given forces (28 atoms, 189 three-phonon q-points): 6.2 min on 16 vCPUs (AMD EPYC).", "Together these used 5.0 vCPU-hours and 33 s of an H100."]}}